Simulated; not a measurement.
{"formula": "MgV4O8", "space_group": "Pm", "property": "orbital make-up of the electronic states", "method": {"name": "r²SCAN+U (U = 1 eV on V), with Löwdin's projections of the states", "program": "our DFT code", "known_error": "In our tests on eleven compounds of Cr to Ni, VASP's U, which acts on other orbitals than our DFT code's, gave the d states 1 to 9 points more of the valence edge, in one made the lowest empty state another band's, and moved the d states' centre up by up to 0.4 eV and the anion's p down by up to 0.6 in the five where those were compared, while another choice of orbitals often changes a share by 10 to 60% of itself."}, "notes": ["Our DFT code projects the states on free atoms' orbitals, made orthogonal by Löwdin's method, and our own script averages over energy, so counts and shares are approximate.", "A shell's centre is the mean energy of the middle 80% of its filled states, over all its element's atoms, and its marks are the means around their 10% and 90% points. Its count includes its share of the bonds, so a formally empty shell has one too.", "What a shell has below the lowest energy that is counted, as in the 2s bands of N, O and F, is left out, so its count can be short.", "Energies are from the valence-band top, and states are counted down to −12 eV. A shell may have gaps between its marks, so its centre is a mean and needn't be a level. Weight in a distant band can pull a mark far out, and the centre too.", "The U lowers the filled states of the shell that it acts on and raises the empty ones, so these figures depend on its size.", "The shares of the highest filled and the lowest empty state are means over any states that are degenerate with them. Those within 0.3 eV can differ, since a flatter band nearby can outweigh that state.", "The rest of the states lies in shells that aren't named, such as most elements' outer s, or in no orbital, as between the atoms. Most metals' empty p shells aren't projected on, so their neighbours' counts and shares take in part of that weight.", "The remaining notes are on the crystal's structure and ground state.", "In our tests on oxides, the gap in r²SCAN with a U missed measured ones by 0.5 eV on average, and was about as often too wide as too narrow.", "r²SCAN+U can choose the wrong magnetic order, or give one to a crystal that really has none."], "caution": "The crystal's structure or ground state is in some doubt; see the notes after the results.", "structure": {"cell": {"a": 5.036, "b": 2.991, "c": 9.133, "beta": 90.82}, "sites": [["Mg", "1a", 0, 0, 0], ["V", "1a", 0.0051, 0, 0.3046], ["V", "1a", 0.3922, 0, 0.7728], ["V", "1b", 0.4929, 0.5, 0.0739], ["V", "1b", 0.8891, 0.5, 0.5658], ["O", "1a", 0.0857, 0, 0.6673], ["O", "1a", 0.2992, 0, 0.1643], ["O", "1a", 0.6301, 0, 0.9421], ["O", "1a", 0.7481, 0, 0.4403], ["O", "1b", 0.1503, 0.5, 0.4063], ["O", "1b", 0.2148, 0.5, 0.9089], ["O", "1b", 0.5697, 0.5, 0.6883], ["O", "1b", 0.8541, 0.5, 0.1653]], "relaxed_in": "r²SCAN+U (U = 1 eV on V)", "starting_structure": "a calculated one from the Materials Project"}, "values": {"filled_shells": {"V 3d": {"electrons_per_atom": 3.0, "centre_eV": -3.46, "lower_mark_eV": -6.5, "upper_mark_eV": -0.5}, "O 2p": {"electrons_per_atom": 5.0, "centre_eV": -4.65, "lower_mark_eV": -6.6, "upper_mark_eV": -2.9}}, "shares_within_0.3_eV_of_the_valence_band_top_percent": {"V 3d": 77, "O 2p": 21, "the rest": 2}, "shares_within_0.3_eV_of_the_conduction_band_bottom_percent": {"V 3d": 87, "O 2p": 12, "the rest": 2}, "shares_of_the_highest_filled_state_percent": {"V 3d": 73, "O 2p": 25, "the rest": 2}, "shares_of_the_lowest_empty_state_percent": {"V 3d": 97, "O 2p": 3}, "other_spins_edge_below_the_valence_band_top_eV": 2.38, "other_spins_edge_above_the_conduction_band_bottom_eV": 1.09, "top_and_bottom_have_opposite_spins": false}, "ground_state": {"method": "r²SCAN+U", "program": "our DFT code", "energy_above_hull_meV_per_atom": 82, "magnetic_order": "ferromagnetic"}, "notes_on_the_results": {"notes": ["The remaining notes are on the crystal's structure and ground state.", "The crystal's relaxation began in space group P1 with 13 atoms in the primitive cell, and ended within 0.03 Å of the higher symmetry of space group Pm.", "Another structure of this formula, one from the Materials Project in space group C2/m, lies 15 meV per atom below the crystal.", "The electrons with a U may settle in several states, and this is the lowest that a search found in this cell."]}, "run_times": {"this_property": ["Our DFT code, r²SCAN+U single point with density of states (13 atoms, 240 k-points, 1,254-point k-mesh for the density of states, spin-polarised): 2.6 min on 16 vCPUs (AMD EPYC)."]}}